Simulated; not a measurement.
{"formula": "NbVIr2", "space_group": "P4/mmm", "property": "magnetic ground state among collinear orders", "method": {"name": "r²SCAN", "program": "dft", "known_error": "On metals of V to Ni other than oxides and halides in our tests, it told rightly whether a magnet has a net moment or is an antiferromagnet in 82 of 96, made strong magnets' net moments 14% too large on average, and gave moments to 13 of 22 that have no magnetic order. Its competing phases and elements may have used any of our builds. Put on one zero, their energies agreed within 0.13 meV per atom in nine of ten, but about one magnetic run in fifty ended in another state."}, "notes": ["The moments are spins alone, and a site's is that within a sphere whose radius is about 0.4 of its atom's shortest bond.", "The values with spin–orbit coupling rest on a further run, with no atom moved and the spins started along c. All the others leave it out.", "Plain r²SCAN's moments in the antiferromagnetic metals that we tested were about right where the measured ones are large, but 1 to 2 μB too high where those are about 2 μB or less. Plain r²SCAN also gives moments, small or large, to many metals that have no magnetic order."], "caution": "Some of these results are doubtful; see the notes after them.", "values": {"magnetic_order": "antiferromagnetic", "kind_of_order_is_decided_in_this_method": true, "net_moment_μB_per_formula_unit": 0.0, "site_moments_μB": {"V": [0.82, -0.82]}, "with_spin_orbit": {"sizes_of_spin_moments_μB": {"V": 0.83}}, "without_it_on_the_same_k_points": {"sizes_of_spin_moments_μB": {"V": 0.84}}, "list_of_orders": [{"order": "the ground state's order (spins opposed in 1/4 of the V–V pairs at 2.83 Å and none at 7.39 Å)", "energy_meV_per_magnetic_atom": -0.4}, {"order": "parallel spins", "energy_meV_per_magnetic_atom": 0}, {"order": "spins opposed in none of the V–V pairs at 2.83 Å and all at 7.39 Å", "energy_meV_per_magnetic_atom": 1.9}, {"order": "spins opposed in none of the V–V pairs at 2.83 Å and half at 7.39 Å", "energy_meV_per_magnetic_atom": 2.3}]}, "structure": {"cell": {"a": 2.827, "c": 7.396}, "sites": [["Nb", "1a", 0, 0, 0], ["V", "1b", 0, 0, 0.5], ["Ir", "2h", 0.5, 0.5, 0.2736]], "relaxed_in": "r²SCAN", "starting_structure": "a calculated one from the Alexandria database"}, "ground_state": {"method": "r²SCAN", "program": "dft", "energy_above_hull_meV_per_atom": 8}, "notes_on_the_results": {"notes": ["By their coarse meshes of k-points, the list's energies can be several meV off.", "Spins are opposed in 1/4 of the V–V pairs at 2.83 Å and in half at 4.00 Å. The spins form (100) layers 2.8 Å apart, two up and two down.", "This is the lowest state found from 11 collinear starts. The list's distances and energies, per V, are from rougher runs with fewer k-points, on the structure relaxed from parallel spins. With the two compared states relaxed and with the full k-points, this state lies 9.3 meV per V below parallel spins. The list leaves out further states, from +15.2 up.", "In its magnetic order, a distortion shifts atoms by up to 0.04 Å, which is averaged out in the structure that is given."]}}